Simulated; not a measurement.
{"formula": "La6CoPtIn2", "space_group": "P-1", "property": "Bader charges", "method": {"name": "r²SCAN, with Bader's analysis of the density", "program": "our DFT code", "known_error": "In our tests on over 100 crystals, our DFT code's and VASP's mean charges of an element differed by 0.01 e in the median, and by about 0.3 e at most, in perchlorates, where our DFT code's match a calculation with all the electrons."}, "notes": ["Sites are numbered by element in the order of the structure's list, and are given only where an element's atoms differ by 0.05 e or more.", "A Bader charge is not an oxidation state: in a salt it's usually smaller, and in an alloy it also counts how the atoms share the space.", "Our own script averages the atoms' charges, and gives any maximum of the density on a bond between two like atoms of a non-metal or metalloid to those atoms.", "Electrons between the atoms, as in an electride, count as an atom's unless the density has a maximum there.", "The values leave out spin–orbit coupling.", "The remaining notes are on the crystal's structure and ground state.", "r²SCAN puts the magnetic metals Cr, Fe and Co too low in energy beside many of their compounds, so one that has been made can seem unstable, most of all where that element is among its competing phases."], "caution": "The crystal's structure or ground state is in some doubt; see the notes after the results.", "structure": {"cell": {"a": 7.531, "b": 7.665, "c": 7.847, "alpha": 121.5, "beta": 116.82, "gamma": 90.16}, "sites": [["La", "2i", 0.1696, 0.6932, 0.9052], ["La", "2i", 0.2543, 0.1702, 0.5012], ["La", "2i", 0.297, 0.2495, 0.078], ["Co", "1a", 0, 0, 0], ["Pt", "1e", 0.5, 0.5, 0], ["In", "2i", 0.2602, 0.745, 0.5177]], "relaxed_in": "r²SCAN", "starting_structure": "a calculated one from the Alexandria database"}, "values": {"mean_charges_e": {"La": 1.19, "Co": -1.57, "Pt": -1.79, "In": -1.88}, "charges_of_unlike_sites_e": {"La1": 1.13, "La2": 1.29, "La3": 1.14}, "mean_basin_volumes_Å3": {"La": 27.9, "Co": 22.9, "Pt": 32.5, "In": 52.3}}, "ground_state": {"method": "r²SCAN", "program": "our DFT code", "energy_above_hull_meV_per_atom": 98, "magnetic_order": "none"}, "notes_on_the_results": {"notes": ["The remaining notes are on the crystal's structure and ground state.", "The crystal's relaxation moved far from the starting structure."]}, "run_times": {"this_property": ["Our DFT code, r²SCAN single point with Bader charges (10 atoms, 294 k-points): 52 s on 16 vCPUs (Intel Xeon)."]}}